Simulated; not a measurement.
{"material": "Li on BeTe(001)", "family": "semiconductors under one contact", "design": {"semiconductor": "BeTe", "face": "(001)", "contact": "Li"}, "name": "Li on BeTe(001)", "semiconductor": "BeTe", "semiconductor_face": "(001)", "contact": "Li", "contact_structure": "bcc", "contact_space_group": "Im-3m", "spin": "none, so any magnetic order is left out", "terminating_element": null, "segregated_element": null, "method": "Periodic cells of alternating semiconductor and contact, each with two interfaces and its own orientation of the contact, which takes the strain. The learned potential PET-MAD chose each cell's endings and arrangement. Our DFT code then relaxed all but the semiconductor's middle in r²SCAN (PAW, 480 eV). A barrier joins r²SCAN's Fermi level to the bulk's HSE06 band edges through the electrostatic potential in that middle, with spin–orbit coupling in the valence edge. It and the interface energy are means of the cell's two interfaces. The interface energy is against the bulk semiconductor and the strained contact, whose strain energy is the learned potential's, at the chemical potentials given, which are in the middle of any range that is left free, and against the pure element for any added atoms. That with no reservoir has each cell at the potentials that favour it least, of those that the two crystals allow. A relaxation has settled once its forces are under 0.12 eV/Å and the next step promises under 0.03 eV, or once they are under 0.35 eV/Å and two steps have gained under 0.03 eV.", "check_against_measurements": {"summary": "The calculated electron barriers were compared with 84 published values, for cleanly laid metals and a few silicides on 16 semiconductors, and their difference between two semiconductors under one contact was 0.42 eV off (root mean square), or 0.38 eV without two partly finished cases. Diamond, SiC, GaN and ZnO were then set aside, as their barriers had been 0.6 to 1.2 eV off in separate checks of changing the contact, and on the other eleven it was 0.30 eV off, against 0.58 eV for predicting none, with barriers that were 0.16 eV too low on average, and nearly 0.4 eV on ZnS, ZnTe and CdTe. The difference between two contacts on one III–V crystal was worse than predicting none, and so was that between two nitrides or other such compounds on Si or Ge. On Ge, counting a later comparison, six of the seven contacts that were calculated under 0.35 eV measure 0.49 to 0.60. The ordered alloys, InAs, GaSb, AlSb, AlP, BP, BAs, BeTe, CdSe, the polar faces of CdS, compound contacts on any of these but Si and Ge, hole barriers, interface energies and the effect of changing the face are unchecked.", "properties": {"electron barrier": {"bar": "missed, with an error in a change of 0.42 eV, against a bar of 0.40 and 1.50 for predicting no change, once two partly finished cases are counted", "least_change_taken_as_resolved": "0.45 eV"}}, "failed": {"a barrier's change between two contacts on one III–V crystal": "an error in a change of 0.22 eV, against a bar of 0.40 and 0.17 for predicting no change", "a barrier's change between two nitrides or other such compounds on Si or Ge": "an error in a change of 0.36 eV, against a bar of 0.40 and 0.26 for predicting no change"}}, "notes": ["every interface is clean and at 0 K; the search lets the outer 3 to 4 Å of each crystal mix, which for a reactive metal can take up most or all of the contact, as that may be only 11 Å thick", "the search is short and can miss the lowest arrangement, and the barriers have no image lowering or band bending", "the k-mesh is shifted to leave out the zone's centre, so states at a band's very edge aren't sampled; a negative barrier means that the Fermi level lies in the band, and its size is rough", "VASP supplied the band edges' small steps from the k-mesh to the true extrema, and the spin–orbit shift"], "caution": "Some of these results are doubtful; see the notes after them.", "electron_barrier_eV": 0.48, "hole_barrier_eV": 1.93, "hse06_band_gap_eV": 2.41, "interface_energy_J_per_m2": -2.7, "interface_energy_with_no_reservoir_J_per_m2": -2.19, "values_are": "means over the cells", "cells_without_a_result": 0, "barrier_standard_error_eV": 0.19, "barrier_standard_error_is": "from the difference between a cell's two interfaces", "chemical_potentials_against_the_elements_eV": {"Be": -0.47, "Te": -0.47, "Li": 0.0}, "cells": [{"contact_face": "(110)", "contact_strains_percent": [-0.3, -6.0], "area_angstrom2": 48.1, "formula": "Be24Li32Te31", "electron_barrier_eV": 0.38, "hole_barrier_eV": 2.03, "interface_energy_J_per_m2": -2.78, "rough_electron_barriers_at_the_semiconductors_upper_and_lower_faces_from_the_field_in_its_middle_eV": [0.54, 0.21], "k_mesh": [6, 4, 1], "largest_force_eV_per_angstrom": 0.061, "relaxation_settled": true, "thickest_mixed_layer_angstrom": 7.0, "contact_atoms": 32, "contact_atoms_over_3.6_angstrom_from_the_semiconductors": 7, "structure_from_the_learned_potential": {"lattice_angstrom": [[4.002, 4.002, 0.0], [-8.005, 4.002, 0.0], [0.757, 0.409, 40.795]], "species": ["Li", "Li", "Li", "Li", "Li", "Te", "Te", "Li", "Li", "Li", "Li", "Li", "Li", "Te", "Te", "Te", "Be", "Be", "Be", "Te", "Te", "Te", "Be", "Be", "Be", "Te", "Te", "Te", "Be", "Be", "Be", "Te", "Te", "Te", "Be", "Be", "Be", "Te", "Te", "Te", "Be", "Be", "Be", "Te", "Te", "Te", "Be", "Be", "Be", "Te", "Te", "Te", "Be", "Be", "Be", "Te", "Te", "Te", "Be", "Li", "Be", "Be", "Te", "Li", "Li", "Te", "Li", "Te", "Li", "Li", "Li", "Te", "Li", "Li", "Te", "Li", "Li", "Li", "Li", "Li", "Li", "Li", "Li", "Li", "Li", "Li", "Li"], "cartesian_positions_angstrom": [[-0.895, 0.592, -17.515], [-3.193, 3.343, -17.334], [-2.232, 6.238, -16.95], [-5.649, 5.563, -16.843], [-0.052, 3.904, -16.825], [-2.166, 4.253, -14.954], [2.146, 3.721, -15.027], [-0.27, 2.191, -14.192], [0.262, 5.788, -14.206], [-3.966, 6.061, -13.999], [-2.037, 4.026, -11.998], [2.019, 3.982, -12.03], [-5.997, 4.009, -11.486], [-0.001, 2.001, -11.446], [0.004, 6.0, -11.446], [-4.0, 6.007, -11.344], [-2.001, 2.0, -9.932], [1.982, 2.05, -9.872], [-1.978, 5.958, -9.872], [-6.0, 4.003, -8.505], [1.994, 4.024, -8.496], [-1.99, 3.981, -8.498], [-3.994, 4.004, -7.07], [3.997, 3.999, -7.07], [0.0, 4.001, -7.057], [-4.0, 6.001, -5.673], [0.004, 1.995, -5.67], [-0.002, 6.004, -5.67], [-2.001, 2.001, -4.245], [-2.001, 6.004, -4.245], [2.001, 2.001, -4.245], [-2.001, 4.002, -2.83], [-6.004, 4.002, -2.83], [2.001, 4.002, -2.83], [0.0, 0.0, -1.415], [0.0, 4.002, -1.415], [-4.002, 4.002, -1.415], [0.0, 2.001, 0.0], [0.0, 6.004, 0.0], [-4.002, 6.004, 0.0], [-2.001, 6.004, 1.415], [2.001, 2.001, 1.415], [-2.001, 2.001, 1.415], [-6.004, 4.002, 2.83], [2.001, 4.002, 2.83], [-2.001, 4.002, 2.83], [0.0, 4.002, 4.245], [-4.002, 4.002, 4.245], [0.0, 0.0, 4.245], [-0.01, 5.993, 5.687], [-4.033, 6.008, 5.669], [0.038, 2.002, 5.682], [-1.964, 1.963, 7.031], [-2.057, 5.994, 7.039], [-5.988, 6.009, 7.113], [-2.07, 3.985, 8.464], [2.088, 4.041, 8.566], [-6.037, 3.983, 8.66], [-3.983, 2.748, 9.429], [-4.051, 5.795, 9.461], [-0.049, 4.516, 9.723], [-0.008, 0.429, 10.232], [-0.059, 2.612, 11.38], [-2.569, 1.544, 11.431], [-1.297, 6.026, 11.491], [-3.876, 6.746, 12.126], [-6.186, 5.174, 12.796], [-3.786, 2.351, 13.795], [-2.512, 4.996, 13.944], [-1.058, 2.263, 13.895], [-4.493, 7.232, 15.009], [0.995, 1.854, 15.639], [-4.978, 3.802, 15.766], [0.211, 4.791, 16.038], [-2.816, 5.493, 16.648], [-3.176, 7.971, 17.774], [-1.337, 5.885, 18.92], [1.476, 4.59, 19.073], [-5.078, 5.939, 18.54], [-3.147, 3.637, 18.727], [-0.499, 2.483, 17.927], [-3.058, 5.98, 21.291], [-1.058, 3.378, 20.878], [1.883, 2.977, 21.402], [-5.161, 4.189, 21.29], [-3.566, 1.867, 21.37], [0.102, 0.746, 20.413]]}, "structure_relaxed_in_r2scan": {"lattice_angstrom": [[4.002, 4.002, 0.0], [-8.005, 4.002, 0.0], [0.73, 0.356, 40.716]], "species": ["Li", "Li", "Li", "Li", "Li", "Te", "Te", "Li", "Li", "Li", "Li", "Li", "Li", "Te", "Te", "Te", "Be", "Be", "Be", "Te", "Te", "Te", "Be", "Be", "Be", "Te", "Te", "Te", "Be", "Be", "Be", "Te", "Te", "Te", "Be", "Be", "Be", "Te", "Te", "Te", "Be", "Be", "Be", "Te", "Te", "Te", "Be", "Be", "Be", "Te", "Te", "Te", "Be", "Be", "Be", "Te", "Te", "Te", "Be", "Li", "Be", "Be", "Te", "Li", "Li", "Te", "Li", "Te", "Li", "Li", "Li", "Te", "Li", "Li", "Te", "Li", "Li", "Li", "Li", "Li", "Li", "Li", "Li", "Li", "Li", "Li", "Li"], "cartesian_positions_angstrom": [[-0.936, 0.62, -17.5], [-3.215, 3.382, -17.321], [-2.215, 6.27, -16.956], [-5.704, 5.555, -16.903], [-0.039, 3.936, -16.909], [-2.119, 4.234, -14.896], [2.134, 3.693, -14.954], [-0.254, 2.143, -14.311], [0.263, 5.8, -14.34], [-3.968, 6.015, -14.06], [-2.021, 4.024, -12.137], [2.01, 3.962, -12.176], [-5.993, 4.0, -11.626], [-0.004, 1.996, -11.396], [0.006, 5.996, -11.398], [-4.0, 6.002, -11.311], [-2.002, 1.998, -9.925], [1.979, 2.043, -9.877], [-1.974, 5.96, -9.874], [-6.002, 4.002, -8.475], [1.993, 4.018, -8.467], [-1.992, 3.983, -8.467], [-3.995, 4.004, -7.069], [3.996, 4.0, -7.07], [0.0, 4.001, -7.059], [-4.002, 6.004, -5.656], [0.002, 1.998, -5.653], [-0.002, 6.006, -5.653], [-2.001, 2.001, -4.245], [-2.001, 6.004, -4.245], [2.001, 2.001, -4.245], [-2.001, 4.002, -2.83], [-6.004, 4.002, -2.83], [2.001, 4.002, -2.83], [0.0, 0.0, -1.415], [0.0, 4.002, -1.415], [-4.002, 4.002, -1.415], [0.0, 2.001, 0.0], [0.0, 6.004, 0.0], [-4.002, 6.004, 0.0], [-2.001, 6.004, 1.415], [2.001, 2.001, 1.415], [-2.001, 2.001, 1.415], [-6.004, 4.002, 2.83], [2.001, 4.002, 2.83], [-2.001, 4.002, 2.83], [0.0, 4.002, 4.245], [-4.002, 4.002, 4.245], [0.0, 0.0, 4.245], [-0.013, 5.995, 5.652], [-4.016, 6.006, 5.647], [0.036, 2.003, 5.662], [-1.991, 1.975, 7.032], [-2.022, 6.001, 7.07], [-5.976, 6.003, 7.118], [-2.084, 3.962, 8.413], [2.081, 4.037, 8.522], [-6.061, 3.978, 8.618], [-4.034, 2.699, 9.352], [-4.044, 5.69, 9.589], [-0.056, 4.536, 9.65], [-0.02, 0.442, 10.205], [-0.063, 2.623, 11.327], [-2.61, 1.646, 11.453], [-1.264, 6.146, 11.549], [-3.868, 6.799, 12.112], [-6.207, 5.245, 12.877], [-3.754, 2.325, 13.842], [-2.549, 4.997, 13.952], [-1.027, 2.282, 13.879], [-4.526, 7.268, 15.129], [0.971, 1.833, 15.618], [-4.977, 3.766, 15.868], [0.192, 4.797, 16.16], [-2.847, 5.531, 16.605], [-3.153, 7.956, 17.841], [-1.315, 5.859, 18.884], [1.488, 4.63, 19.051], [-5.071, 5.95, 18.599], [-3.146, 3.667, 18.714], [-0.439, 2.484, 17.99], [-3.063, 5.956, 21.247], [-1.05, 3.398, 20.887], [1.868, 2.966, 21.349], [-5.174, 4.168, 21.241], [-3.547, 1.894, 21.368], [0.095, 0.723, 20.426]]}}, {"contact_face": "(100)", "contact_strains_percent": [3.0, 3.0], "area_angstrom2": 64.1, "formula": "Be31Li40Te39", "electron_barrier_eV": 0.58, "hole_barrier_eV": 1.83, "interface_energy_J_per_m2": -2.62, "rough_electron_barriers_at_the_semiconductors_upper_and_lower_faces_from_the_field_in_its_middle_eV": [0.23, 0.93], "k_mesh": [4, 4, 1], "largest_force_eV_per_angstrom": 0.092, "relaxation_settled": true, "thickest_mixed_layer_angstrom": 5.3, "contact_atoms": 40, "contact_atoms_over_3.6_angstrom_from_the_semiconductors": 6, "structure_from_the_learned_potential": {"lattice_angstrom": [[8.005, 0.0, 0.0], [0.0, 8.005, 0.0], [2.553, -3.81, 37.895]], "species": ["Te", "Te", "Li", "Li", "Li", "Li", "Te", "Li", "Li", "Te", "Li", "Te", "Te", "Li", "Li", "Li", "Be", "Be", "Be", "Be", "Te", "Te", "Te", "Te", "Be", "Be", "Be", "Be", "Te", "Te", "Te", "Te", "Be", "Be", "Be", "Be", "Te", "Te", "Te", "Te", "Be", "Be", "Be", "Be", "Te", "Te", "Te", "Te", "Be", "Be", "Be", "Be", "Te", "Te", "Te", "Te", "Be", "Be", "Be", "Be", "Te", "Te", "Te", "Te", "Be", "Be", "Be", "Be", "Te", "Te", "Te", "Te", "Be", "Be", "Be", "Li", "Li", "Li", "Li", "Li", "Te", "Te", "Te", "Li", "Li", "Te", "Li", "Li", "Li", "Te", "Li", "Li", "Li", "Li", "Li", "Li", "Li", "Li", "Li", "Li", "Li", "Li", "Li", "Li", "Li", "Li", "Li", "Li", "Li", "Li"], "cartesian_positions_angstrom": [[6.523, 5.114, -15.347], [2.283, 6.47, -15.341], [4.349, 3.44, -15.197], [2.605, 1.139, -14.515], [4.666, 6.688, -13.974], [7.8, 7.24, -13.923], [5.468, 1.315, -13.61], [7.188, 3.501, -13.211], [1.94, 4.802, -12.966], [1.46, 2.07, -12.127], [4.149, 3.058, -11.74], [4.004, 5.781, -11.427], [7.957, 5.983, -11.424], [3.751, 0.456, -11.44], [7.066, 0.616, -11.276], [0.07, 3.48, -10.214], [5.941, 5.912, -9.949], [2.004, 6.014, -9.958], [2.723, 2.068, -9.805], [4.902, 1.974, -9.491], [6.009, 7.986, -8.591], [2.017, 0.023, -8.575], [2.036, 4.045, -8.469], [5.975, 3.953, -8.48], [0.017, 0.022, -7.113], [3.974, 7.994, -7.101], [0.008, 3.975, -7.037], [3.992, 4.018, -6.982], [4.01, 6.028, -5.662], [4.002, 1.98, -5.675], [-0.002, 6.014, -5.705], [0.0, 1.983, -5.678], [6.004, 2.001, -4.245], [6.004, 6.004, -4.245], [2.001, 2.001, -4.245], [2.001, 6.004, -4.245], [6.004, 4.002, -2.83], [6.004, 8.005, -2.83], [2.001, 4.002, -2.83], [2.001, 8.005, -2.83], [0.0, 0.0, -1.415], [0.0, 4.002, -1.415], [4.002, 0.0, -1.415], [4.002, 4.002, -1.415], [0.0, 2.001, 0.0], [0.0, 6.004, 0.0], [4.002, 2.001, 0.0], [4.002, 6.004, 0.0], [2.001, 6.004, 1.415], [2.001, 2.001, 1.415], [6.004, 6.004, 1.415], [6.004, 2.001, 1.415], [2.001, 8.005, 2.83], [2.001, 4.002, 2.83], [6.004, 8.005, 2.83], [6.004, 4.002, 2.83], [4.002, 4.002, 4.245], [4.002, 0.0, 4.245], [8.005, 4.002, 4.245], [8.005, 0.0, 4.245], [4.0, 5.982, 5.69], [4.002, 2.019, 5.65], [-0.002, 5.993, 5.676], [-0.002, 2.004, 5.677], [6.015, 5.959, 7.072], [1.985, 5.942, 7.071], [5.975, 2.028, 7.061], [2.027, 2.016, 7.052], [1.989, 7.987, 8.459], [5.98, 7.998, 8.457], [6.012, 4.015, 8.598], [2.011, 3.99, 8.606], [-0.009, 2.861, 9.254], [7.972, 0.701, 9.675], [3.983, 0.313, 9.68], [4.037, 3.686, 10.324], [6.566, 5.23, 11.239], [1.448, 1.884, 11.181], [6.698, 1.958, 11.403], [1.621, 5.264, 11.219], [4.059, 1.362, 11.815], [0.024, 7.504, 11.887], [4.127, 5.341, 12.558], [5.614, 7.53, 13.185], [2.473, 7.458, 13.149], [0.211, 3.606, 13.01], [0.082, 1.126, 14.304], [2.835, 3.174, 13.625], [5.872, 3.923, 14.285], [1.622, 7.184, 15.806], [6.767, 6.957, 16.283], [3.901, 5.679, 15.292], [0.66, 4.389, 15.701], [4.585, 1.567, 15.914], [1.798, 1.55, 17.215], [6.922, 1.548, 17.692], [3.838, -0.717, 17.644], [0.836, 6.308, 18.316], [5.925, 4.369, 17.553], [3.152, 3.98, 17.728], [0.467, 3.664, 18.987], [4.449, 1.768, 19.154], [1.286, 0.535, 19.935], [6.141, 7.086, 19.523], [3.305, 5.865, 20.052], [0.618, 5.7, 21.466], [5.711, 4.446, 20.532], [2.554, 3.076, 20.944], [6.945, 1.875, 20.868], [3.744, 0.21, 21.739]]}, "structure_relaxed_in_r2scan": {"lattice_angstrom": [[8.005, 0.0, 0.0], [0.0, 8.005, 0.0], [2.403, -4.156, 37.827]], "species": ["Te", "Te", "Li", "Li", "Li", "Li", "Te", "Li", "Li", "Te", "Li", "Te", "Te", "Li", "Li", "Li", "Be", "Be", "Be", "Be", "Te", "Te", "Te", "Te", "Be", "Be", "Be", "Be", "Te", "Te", "Te", "Te", "Be", "Be", "Be", "Be", "Te", "Te", "Te", "Te", "Be", "Be", "Be", "Be", "Te", "Te", "Te", "Te", "Be", "Be", "Be", "Be", "Te", "Te", "Te", "Te", "Be", "Be", "Be", "Be", "Te", "Te", "Te", "Te", "Be", "Be", "Be", "Be", "Te", "Te", "Te", "Te", "Be", "Be", "Be", "Li", "Li", "Li", "Li", "Li", "Te", "Te", "Te", "Li", "Li", "Te", "Li", "Li", "Li", "Te", "Li", "Li", "Li", "Li", "Li", "Li", "Li", "Li", "Li", "Li", "Li", "Li", "Li", "Li", "Li", "Li", "Li", "Li", "Li", "Li"], "cartesian_positions_angstrom": [[6.359, 4.61, -15.374], [2.114, 6.433, -15.427], [4.203, 2.852, -15.136], [1.593, 1.13, -14.778], [4.572, 6.365, -14.1], [7.698, 6.551, -13.88], [6.008, 0.635, -14.579], [6.986, 2.862, -13.198], [1.989, 4.848, -12.948], [1.826, 2.188, -12.274], [4.351, 3.497, -11.423], [4.027, 6.158, -11.388], [8.004, 6.009, -11.288], [4.347, 0.858, -12.008], [7.393, 0.703, -11.37], [-0.127, 3.34, -10.44], [5.967, 6.01, -9.864], [2.056, 6.085, -9.911], [3.042, 1.999, -9.844], [5.385, 1.993, -9.945], [5.987, 8.042, -8.497], [2.069, 0.083, -8.532], [2.073, 4.019, -8.535], [5.941, 3.992, -8.466], [0.023, 0.052, -7.131], [4.011, 7.992, -7.058], [0.016, 4.015, -7.115], [3.988, 4.034, -7.01], [3.999, 6.018, -5.622], [4.002, 2.002, -5.646], [0.01, 6.029, -5.697], [0.006, 2.025, -5.671], [6.004, 2.001, -4.245], [6.004, 6.004, -4.245], [2.001, 2.001, -4.245], [2.001, 6.004, -4.245], [6.004, 4.002, -2.83], [6.004, 8.005, -2.83], [2.001, 4.002, -2.83], [2.001, 8.005, -2.83], [0.0, 0.0, -1.415], [0.0, 4.002, -1.415], [4.002, 0.0, -1.415], [4.002, 4.002, -1.415], [0.0, 2.001, 0.0], [0.0, 6.004, 0.0], [4.002, 2.001, 0.0], [4.002, 6.004, 0.0], [2.001, 6.004, 1.415], [2.001, 2.001, 1.415], [6.004, 6.004, 1.415], [6.004, 2.001, 1.415], [2.001, 8.005, 2.83], [2.001, 4.002, 2.83], [6.004, 8.005, 2.83], [6.004, 4.002, 2.83], [4.002, 4.002, 4.245], [4.002, 0.0, 4.245], [8.005, 4.002, 4.245], [8.005, 0.0, 4.245], [4.003, 5.986, 5.694], [4.004, 2.017, 5.641], [0.003, 5.999, 5.674], [0.003, 2.006, 5.674], [6.024, 5.957, 7.095], [1.985, 5.95, 7.099], [5.972, 2.02, 7.06], [2.04, 2.021, 7.062], [1.99, 8.008, 8.468], [5.994, 8.008, 8.467], [6.018, 3.99, 8.577], [2.012, 3.986, 8.597], [0.003, 2.9, 9.368], [7.984, 0.698, 9.724], [3.991, 0.333, 9.727], [4.047, 3.747, 10.387], [6.575, 5.297, 11.348], [1.42, 1.897, 11.332], [6.704, 1.943, 11.488], [1.637, 5.327, 11.342], [4.063, 1.425, 11.807], [0.033, 7.549, 11.905], [4.148, 5.395, 12.559], [5.655, 7.586, 13.341], [2.516, 7.522, 13.086], [0.163, 3.665, 12.972], [-0.022, 1.338, 14.529], [2.798, 3.346, 13.842], [5.831, 3.793, 14.552], [1.879, 7.555, 15.681], [6.797, 7.165, 16.385], [4.039, 5.928, 15.36], [0.673, 4.685, 15.599], [4.244, 1.298, 15.793], [1.498, 1.756, 17.161], [6.489, 1.652, 17.783], [3.803, -0.554, 17.939], [1.121, 6.319, 17.998], [6.041, 4.452, 17.555], [3.201, 3.95, 17.359], [0.492, 3.753, 18.883], [4.094, 2.161, 19.509], [1.128, 0.618, 19.721], [6.279, 6.671, 19.383], [3.826, 5.187, 19.934], [1.076, 5.998, 21.076], [6.338, 4.152, 21.149], [1.803, 2.936, 21.322], [6.598, 1.224, 20.781], [3.719, -0.226, 21.363]]}}], "notes_on_the_results": {"notes": ["in cells 1 and 2 the two interfaces together are rich in the semiconductor's anions, as the search could choose among a face's endings and add atoms; a real contact with fewer to draw on could have another barrier", "in all of its cells the two crystals have mixed, so the interface isn't abrupt: the barrier there is that of the mixed layer found, and not of the contact's own crystal and face, and the interface energy includes the heat of that reaction, as far as this thin cell and short search let it go", "the search could add or remove atoms at the chemical potentials given, as if from a reservoir, and the interface energy includes what that gained; had the two crystals been their only source, with pure elements left over, the same cells would give −2.19 J/m², or less if those elements reacted in turn", "in cells 1 and 2 the thin contact has sheared, changed its structure or lost its order, as most atoms in its middle have left its crystal's sites, and the interface energy includes what that gained"]}, "run_times": ["structure search with the learned potential PET-MAD, 4 runs (87 to 134 atoms): 358 to 542 s each on 16 vCPUs (AMD EPYC, Intel Xeon).", "r²SCAN relaxation in our DFT code, 2 runs (87 to 110 atoms): 131 to 367 s each on 16 vCPUs (AMD EPYC).", "r²SCAN single point in our DFT code (87 atoms): 358 s on 16 vCPUs (AMD EPYC).", "r²SCAN single point in our DFT code (110 atoms): 103 s on 16 vCPUs (AMD EPYC)."]}